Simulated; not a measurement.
{"formula": "Sc4Pt3", "space_group": "R-3m", "property": "orbital make-up of the electronic states", "method": {"name": "r²SCAN, with Löwdin's projections of the states", "program": "our DFT code", "known_error": "In our tests on 61 crystals, our DFT code and VASP agreed within 0.05 eV on a centre and 1 point on a share nine times in ten, but another choice of orbitals often changes a share by 10 to 60% of itself, and typically moves a centre by 0.1 eV, or by 0.3 for an early metal's d and 0.7 for a metal's p."}, "notes": ["Our DFT code projects the states on free atoms' orbitals, made orthogonal by Löwdin's method, and our own script averages over energy, so counts and shares are approximate.", "A shell's centre is the mean energy of the middle 80% of its filled states, over all its element's atoms, and its marks are the means around their 10% and 90% points. Its count includes its share of the bonds, so a formally empty shell has one too.", "Energies are from the Fermi level, and states are counted down to −12 eV, or −17 for Sc 3d. A shell may have gaps between its marks, so its centre is a mean and needn't be a level. Weight in a distant band can pull a mark far out, and the centre too.", "Densities of states are of both spins, and are converged to about 5%, except beside narrow peaks and in dips. Those at the Fermi level are averaged over about 0.1 eV, so beside a steep edge they take in its tail.", "The rest of the states lies in shells that aren't named, such as most elements' outer s, or in no orbital, as between the atoms. Most metals' empty p shells aren't projected on, so their neighbours' counts and shares take in part of that weight.", "The d shell of Sc is wide enough to take in part of the neighbours' states, so its weight in the filled states and at the Fermi level can be too high.", "These states are calculated without spin–orbit coupling, which would split Pt 5d."], "structure": {"cell": {"a": 4.596, "c": 22.369}, "sites": [["Sc", "6c", 0, 0, 0.1272], ["Sc", "6c", 0, 0, 0.3777], ["Pt", "3a", 0, 0, 0], ["Pt", "6c", 0, 0, 0.2505]], "relaxed_in": "r²SCAN", "starting_structure": "a calculated one from the Alexandria database"}, "values": {"filled_shells": {"Sc 3d": {"electrons_per_atom": 1.8, "centre_eV": -2.71, "lower_mark_eV": -5.2, "upper_mark_eV": -0.5}, "Pt 5d": {"electrons_per_atom": 9.0, "centre_eV": -4.14, "lower_mark_eV": -5.2, "upper_mark_eV": -3.0}}, "states_at_the_fermi_level_per_eV_per_atom": 0.48, "mean_states_per_eV_per_atom_in_ranges_from_the_fermi_level": {"−1.5 to 0 eV": 0.44, "−0.3 to 0 eV": 0.36, "0 to 0.3 eV": 0.65, "0 to 1.5 eV": 1.24}, "shares_at_the_fermi_level_percent": {"Sc 3d": 55, "Pt 5d": 17, "the rest": 28}, "states_at_the_fermi_level_per_eV_per_atom_of_its_element": {"Sc 3d": 0.46, "Pt 5d": 0.19}}, "ground_state": {"method": "r²SCAN", "program": "our DFT code", "energy_above_hull_meV_per_atom": 4, "magnetic_order": "none"}, "notes_on_the_results": {"notes": ["Within 1.5 eV of the Fermi level the density of states, per eV and atom and averaged over about 0.1 eV, is highest (1.68) at +1.25 eV. Within 1.5 eV of the Fermi level it is lowest (0.25) at −1.35 eV."]}, "run_times": {"this_property": ["Our DFT code, r²SCAN single point with density of states (7 atoms, 9×9×9 k-mesh, 17×17×17 k-mesh for the density of states): 22 s on 16 vCPUs (AMD EPYC)."]}}